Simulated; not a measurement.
{"formula": "Ti4Ir2O", "space_group": "Fd-3m", "property": "shifts of the vibrations at Γ with pressure", "method": {"name": "harmonic modes at Γ, from force constants by displacements in r²SCAN, in cells with 2% less and more volume, with the shape and atoms relaxed, in the same magnetic order", "program": "The DFT code, with our own scripts for the modes and their slopes", "known_error": "In our only test on a metal, Sb, the slope was nearly twice the measured one, while in 14 insulators without moments, half of 62 measured slopes, all under 10 cm⁻¹ per GPa, were met within 0.4."}, "notes": ["A Grüneisen parameter is −d ln ν/d ln V, and a slope is that times the frequency over the bulk modulus, both at zero pressure and 0 K.", "Under 50 cm⁻¹ neither a Grüneisen parameter nor a slope counts as a value, since a small error in the forces can change them much.", "In our tests, two codes' Grüneisen parameters differed by up to 0.15 for lines above 170 cm⁻¹, and mostly by up to 0.4 for those from 90 to 150, and none under 90 was compared. For a line near 90 cm⁻¹ that pressure softens fast, they were −5.9 and −4.4.", "In our tests on 20 non-magnetic metals in r²SCAN, 1.5 times the k-points along each axis changed the highest line's Grüneisen parameter by 3% or less in 18, and by 10 and 14% in the other two.", "The k-points can move a metal's low modes far: in our tests a denser mesh raised one by half in one metal, and made a large imaginary one real in another.", "The values leave out spin–orbit coupling."], "caution": "Some of these results are doubtful; see the notes after them.", "structure": {"origin_choice": 2, "cell": {"a": 11.614}, "sites": [["Ti", "16c", 0, 0, 0], ["Ti", "48f", 0.442, 0.125, 0.125], ["Ir", "32e", 0.2161, 0.2161, 0.2161], ["O", "16d", 0.5, 0.5, 0.5]], "relaxed_in": "r²SCAN", "starting_structure": "a guess, made by putting other elements into another crystal's structure, and relaxing or resizing it with learned potentials"}, "values": {"highest_mode_slope_cm-1_per_GPa": 3.9, "highest_mode_gruneisen_parameter": 2.16, "least_gruneisen_parameter_of_modes_from_50_cm-1": 0.91, "modes": [{"frequency_cm-1": 19, "symmetry": "T1u", "allowed_in": "infrared", "gruneisen_parameter": null, "slope_cm-1_per_GPa": null, "kinetic_energy_and_motion": "Ir 85%"}, {"frequency_cm-1": 47, "symmetry": "A2u", "allowed_in": "neither Raman nor infrared", "gruneisen_parameter": null, "slope_cm-1_per_GPa": null, "kinetic_energy_and_motion": "Ir 92%"}, {"frequency_cm-1": 77, "symmetry": "Eu", "allowed_in": "neither Raman nor infrared", "gruneisen_parameter": 1.2, "slope_cm-1_per_GPa": 0.4, "kinetic_energy_and_motion": "Ir 59%, Ti 41%"}, {"frequency_cm-1": 93, "symmetry": "T2g", "allowed_in": "Raman", "gruneisen_parameter": 1.7, "slope_cm-1_per_GPa": 0.7, "kinetic_energy_and_motion": "Ir 97%"}, {"frequency_cm-1": 100, "symmetry": "T2u", "allowed_in": "neither Raman nor infrared", "gruneisen_parameter": 1.4, "slope_cm-1_per_GPa": 0.6, "kinetic_energy_and_motion": "Ir 94%"}, {"frequency_cm-1": 104, "symmetry": "T1g", "allowed_in": "neither Raman nor infrared", "gruneisen_parameter": 1.6, "slope_cm-1_per_GPa": 0.8, "kinetic_energy_and_motion": "Ir 97%"}, {"frequency_cm-1": 111, "symmetry": "Eg", "allowed_in": "Raman", "gruneisen_parameter": 2.3, "slope_cm-1_per_GPa": 1.1, "kinetic_energy_and_motion": "Ir 100%"}, {"frequency_cm-1": 127, "symmetry": "T2g", "allowed_in": "Raman", "gruneisen_parameter": 1.6, "slope_cm-1_per_GPa": 0.9, "kinetic_energy_and_motion": "Ir 96%"}, {"frequency_cm-1": 132, "symmetry": "A1g", "allowed_in": "Raman", "gruneisen_parameter": 3.1, "slope_cm-1_per_GPa": 1.9, "kinetic_energy_and_motion": "Ir 98%"}, {"frequency_cm-1": 133, "symmetry": "T1u", "allowed_in": "infrared", "gruneisen_parameter": 2.3, "slope_cm-1_per_GPa": 1.4, "kinetic_energy_and_motion": "Ti 61%, Ir 36%"}, {"frequency_cm-1": 158, "symmetry": "T1g", "allowed_in": "neither Raman nor infrared", "gruneisen_parameter": 3.7, "slope_cm-1_per_GPa": 2.7, "kinetic_energy_and_motion": "Ti 98%"}, {"frequency_cm-1": 158, "symmetry": "Eu", "allowed_in": "neither Raman nor infrared", "gruneisen_parameter": 1.1, "slope_cm-1_per_GPa": 0.8, "kinetic_energy_and_motion": "Ti 61%, Ir 37%"}, {"frequency_cm-1": 168, "symmetry": "T2u", "allowed_in": "neither Raman nor infrared", "gruneisen_parameter": 2.7, "slope_cm-1_per_GPa": 2.1, "kinetic_energy_and_motion": "Ti 98%"}, {"frequency_cm-1": 174, "symmetry": "Eg", "allowed_in": "Raman", "gruneisen_parameter": 0.91, "slope_cm-1_per_GPa": 0.7, "kinetic_energy_and_motion": "Ti 100%"}, {"frequency_cm-1": 192, "symmetry": "T2g", "allowed_in": "Raman", "gruneisen_parameter": 1.55, "slope_cm-1_per_GPa": 1.3, "kinetic_energy_and_motion": "Ti 93%"}, {"frequency_cm-1": 203, "symmetry": "T1g", "allowed_in": "neither Raman nor infrared", "gruneisen_parameter": 2.8, "slope_cm-1_per_GPa": 2.6, "kinetic_energy_and_motion": "Ti 100%"}, {"frequency_cm-1": 225, "symmetry": "T1u", "allowed_in": "infrared", "gruneisen_parameter": 1.48, "slope_cm-1_per_GPa": 1.5, "kinetic_energy_and_motion": "Ti 94%"}, {"frequency_cm-1": 246, "symmetry": "T2u", "allowed_in": "neither Raman nor infrared", "gruneisen_parameter": 1.71, "slope_cm-1_per_GPa": 1.9, "kinetic_energy_and_motion": "Ti 96%"}, {"frequency_cm-1": 253, "symmetry": "T1u", "allowed_in": "infrared", "gruneisen_parameter": 1.77, "slope_cm-1_per_GPa": 2.0, "kinetic_energy_and_motion": "Ti 98%"}, {"frequency_cm-1": 266, "symmetry": "A2u", "allowed_in": "neither Raman nor infrared", "gruneisen_parameter": 1.58, "slope_cm-1_per_GPa": 1.9, "kinetic_energy_and_motion": "Ti 97%"}, {"frequency_cm-1": 273, "symmetry": "A1g", "allowed_in": "Raman", "gruneisen_parameter": 1.68, "slope_cm-1_per_GPa": 2.1, "kinetic_energy_and_motion": "Ti 98%"}, {"frequency_cm-1": 275, "symmetry": "Eu", "allowed_in": "neither Raman nor infrared", "gruneisen_parameter": 1.57, "slope_cm-1_per_GPa": 1.9, "kinetic_energy_and_motion": "Ti 96%"}, {"frequency_cm-1": 278, "symmetry": "T2u", "allowed_in": "neither Raman nor infrared", "gruneisen_parameter": 1.8, "slope_cm-1_per_GPa": 2.3, "kinetic_energy_and_motion": "Ti 98%"}, {"frequency_cm-1": 283, "symmetry": "T1u", "allowed_in": "infrared", "gruneisen_parameter": 2.1, "slope_cm-1_per_GPa": 2.7, "kinetic_energy_and_motion": "Ti 93%"}, {"frequency_cm-1": 291, "symmetry": "T2g", "allowed_in": "Raman", "gruneisen_parameter": 1.74, "slope_cm-1_per_GPa": 2.3, "kinetic_energy_and_motion": "Ti 100%"}, {"frequency_cm-1": 304, "symmetry": "T1u", "allowed_in": "infrared", "gruneisen_parameter": 1.72, "slope_cm-1_per_GPa": 2.4, "kinetic_energy_and_motion": "Ti 94%"}, {"frequency_cm-1": 305, "symmetry": "T2g", "allowed_in": "Raman", "gruneisen_parameter": 1.75, "slope_cm-1_per_GPa": 2.4, "kinetic_energy_and_motion": "Ti 100%"}, {"frequency_cm-1": 334, "symmetry": "A2u", "allowed_in": "neither Raman nor infrared", "gruneisen_parameter": 1.87, "slope_cm-1_per_GPa": 2.8, "kinetic_energy_and_motion": "Ti 92%"}, {"frequency_cm-1": 379, "symmetry": "T1u", "allowed_in": "infrared", "gruneisen_parameter": 2.9, "slope_cm-1_per_GPa": 5.0, "kinetic_energy_and_motion": "O 91%; stretches Ti–O"}, {"frequency_cm-1": 389, "symmetry": "T2u", "allowed_in": "neither Raman nor infrared", "gruneisen_parameter": 2.31, "slope_cm-1_per_GPa": 4.1, "kinetic_energy_and_motion": "O 96%; stretches Ti–O"}, {"frequency_cm-1": 397, "symmetry": "Eu", "allowed_in": "neither Raman nor infrared", "gruneisen_parameter": 2.16, "slope_cm-1_per_GPa": 3.9, "kinetic_energy_and_motion": "O 98%; stretches Ti–O"}, {"frequency_cm-1": 400, "symmetry": "T1u", "allowed_in": "infrared", "gruneisen_parameter": 2.07, "slope_cm-1_per_GPa": 3.8, "kinetic_energy_and_motion": "O 94%; stretches Ti–O"}, {"frequency_cm-1": 402, "symmetry": "A2u", "allowed_in": "neither Raman nor infrared", "gruneisen_parameter": 2.16, "slope_cm-1_per_GPa": 3.9, "kinetic_energy_and_motion": "O 97%; stretches Ti–O"}], "bulk_modulus_GPa": 221}, "measured": ["Measured: bulk modulus 251.8 GPa."], "ground_state": {"method": "r²SCAN", "program": "dft", "energy_above_hull_meV_per_atom": 0, "magnetic_order": "ferromagnetic", "kind_of_order_is_decided_in_this_method": false}, "notes_on_the_results": {"notes": ["In frozen waves, with the same functional but other settings, in which its weak moments weren't kept, the mode nearest to the one at 19 cm⁻¹ lies at 31, so that frequency is doubtful.", "If it's really a metal, free electrons largely hide the infrared lines.", "The lowest frequency is too near zero to tell whether the crystal would distort, since for such a vibration a real one under 20 cm⁻¹ can't be told from an imaginary one.", "Its stability away from Γ isn't settled.", "The force constants have the ground state's smearing of 0.05 eV, since with the usual 0.1 eV the crystal's weak moments die in at least one of the cells. So those moments, and with them the slopes, may depend much on the smearing and the k-points, which wasn't tested.", "The remaining notes are on the crystal's structure and ground state.", "The magnetic order is undecided, since the lowest states are too close to rank with confidence. DFT often gives a metal weak moments that the real one lacks, so this one's may not be real."]}, "run_times": {"this_property": ["r²SCAN relaxation in a fixed cell, 3 runs (28 atoms, 6×6×6 k-mesh, spin-polarised): from 44 s (3 steps) to 62 s (4 steps) on 16 vCPUs (AMD EPYC), summing to 2.6 min.", "r²SCAN finite-difference Γ-point phonons with their ground state, 3 runs (28 atoms, 6×6×6 k-mesh, spin-polarised): 21 to 48 min each on 16 vCPUs (Intel Xeon), summing to 1.9 h.", "Together these used 31 vCPU-hours."]}}